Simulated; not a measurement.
{"formula": "PdIn", "space_group": "Pm-3m", "property": "sound speeds, the Debye temperature, and rough estimates of the thermal conductivity", "method": {"name": "Christoffel's equation for sound, starting from the crystal as relaxed in LAK", "program": "VASP 6.6.1", "run_in": "LAK", "by_quantity": ["Debye temperature, longitudinal speed of sound, transverse speed of sound: LAK, from the elastic constants"], "in_general": "The elastic constants, from strained cells in the ground state's own method, give the speeds and the Debye temperature. Cahill's model gives the conductivity of a glass, and Slack's formula a rough one for the crystal, with no scattering calculated and the anharmonicity guessed from Poisson's ratio. In our test on 51 measured crystals, with r²SCAN's elastic constants, Slack's was typically off by a factor of 2.6, either way. The ground state's own program gives the stresses. Our own scripts fit the elastic constants to them, and apply the published formulas."}, "values": {"longitudinal_sound_speed_of_a_polycrystal_in_km/s": 3.8, "shear_sound_speed_of_a_polycrystal_in_km/s": 1.72, "Debye_mean_of_the_sound_speeds_in_km/s": 1.91, "highest_sound_speed_in_any_direction_in_km/s": 4.09, "lowest_sound_speed_in_any_direction_in_km/s": 1.22, "acoustic_impedance_of_a_polycrystal_in_MRayl": 37.3, "Debye_temperature_from_the_elastic_constants_in_K": 214, "least_lattice_thermal_conductivity_at_300_K_by_Cahill's_model_in_W/(m_K)": 0.54, "lattice_thermal_conductivity_at_300_K_by_Slack's_formula_in_W/(m_K)": null}, "structure": {"cell": {"a": 3.344}, "sites": [["Pd", "1a", 0, 0, 0], ["In", "1b", 0.5, 0.5, 0.5]], "relaxed_in": "LAK", "starting_structure": "a calculated one from the Materials Project"}, "notes_on_the_results": {"notes": ["Sound, from the elastic constants by VASP's LAK: in a polycrystal 3.80 km/s lengthwise and 1.72 in shear, from a bulk modulus of 103 GPa, a shear modulus of 29.1 GPa and a density of 9.82 g/cm³. Its acoustic impedance is 37.3 MRayl.", "The three waves' speeds in km/s are 3.53, 2.17 and 2.17 along a. Over all directions they range from 1.22 to 4.09.", "Debye temperature: 214 K, from a mean speed of 1.91 km/s, which is over the single crystal's directions and weights the slowest waves most.", "Cahill's model gives 0.54 W/(m K) at 300 K for the conductivity that its lattice would have as a glass, which is roughly the least that it could have.", "In LAK it is a metal, whose electrons carry and scatter heat, so Slack's estimate is left out."]}, "run_times": {"this_calculation": ["The learned potential PET-OMat, finite-difference Hessian to precondition DFT's relaxation, 2 runs (2 atoms): 1 s each on 4 vCPUs (Intel Xeon).", "VASP, LAK relaxation in a fixed cell for the elastic constants, 2 runs (2 atoms, 24×24×24 k-mesh, 1 step): 7.5 to 13 min each on 16 vCPUs (AMD EPYC).", "Together these used 5.5 vCPU-hours."]}}